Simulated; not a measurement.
{"formula": "BaSr2AlO4F", "space_group": "I4/mcm", "property": "band gap", "method": {"name": "HSE06, without phonons or spin–orbit coupling, but for the values that name the coupling", "program": "dft"}, "notes": ["Coordinates of k are in the reciprocal axes of the conventional cell."], "values": {"band_gap_eV": 6.12, "gap_type": "indirect", "valence_top_at": "zone-boundary point k = (0.5, 0.5, 0)", "conduction_bottom_at": "Γ", "least_direct_gap_eV": 6.21, "least_direct_gap_at": "zone-boundary point k = (0.5, 0.5, 0)", "band_gap_with_spin_orbit_eV": 6.12}, "structure": {"cell": {"a": 6.901, "c": 11.207}, "sites": [["Ba", "4a", 0, 0, 0.25], ["Sr", "8h", 0.1688, 0.6688, 0], ["Al", "4b", 0, 0.5, 0.25], ["O", "16l", 0.1384, 0.6384, 0.3535], ["F", "4c", 0, 0, 0]], "relaxed_in": "r²SCAN", "starting_structure": "a calculated one from the Materials Cloud three-dimensional crystals database, as copied in the data set Massive Atomic Diversity"}, "ground_state": {"method": "r²SCAN", "program": "dft", "energy_above_hull_meV_per_atom": 0, "band_gap_eV": 5.18, "magnetic_order": "none"}, "notes_on_the_results": {"notes": ["Spin–orbit coupling doesn't change the gap in r²SCAN on this structure, and so is taken not to change HSE06's."], "on_the_method": {"known_error": "In our tests on 19 crystals other than halides to which it gave over 6 eV, HSE06 missed the measured gap, mostly an edge of absorption, by 0.65 eV on average, and was usually too narrow."}}, "run_times": {"this_property": ["HSE06 single point with band energies (18 atoms, 3×3×3 k-mesh, bands at 2 k-points): 25 s on 16 vCPUs (AMD EPYC).", "r²SCAN+SOC single point with band energies (18 atoms, 32 k-points, with a search for the band edges): 99 s on 16 vCPUs (Intel Xeon).", "Together these used 33 vCPU-minutes.", "Of these, the runs added for a study of the band edges with spin–orbit coupling used 26 vCPU-minutes."]}}